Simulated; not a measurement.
{"formula": "ScAmO3", "space_group": "Pnma", "property": "band gap", "method": {"name": "HSE06, without phonons or spin–orbit coupling", "program": "our DFT code", "known_error": "We have no test on such magnets, and in our tests on four magnetic dioxides of actinides HSE06 missed the measured gap by 0.3 eV on average."}, "notes": ["With americium this gap may depend on the code: in our one test, of its diiodide, VASP's was 0.4 eV narrower than our DFT code's.", "Spin–orbit coupling, which is left out, splits a partly filled f shell, and may change this gap markedly.", "Coordinates of k are in the reciprocal axes of the conventional cell.", "The remaining notes are on the crystal's structure and ground state.", "Nearly all the compounds of Am from which the hull is built are copies of like elements' compounds, so a missing competing phase is likelier than usual.", "A partly filled 5f shell has several states in r²SCAN, and a calculation can end in one that is up to 0.1 eV per atom above the lowest, with another gap and another ranking of the magnetic orders. In our tests against measurement, r²SCAN bound trivalent americium too weakly, by about 0.8 eV for each Am atom, and tetravalent by 0.4. So it can make americium divalent where it really isn't.", "The ground state's moments on americium are the spins alone, without the orbital moments that spin–orbit coupling brings. In trivalent americium, the usual kind, the orbital moment cancels the spin, so americium may really have no moment.", "r²SCAN puts the filled 5f levels of americium too high and the empty ones too low, so the real gap may be much wider than r²SCAN's, as it was by 1.5 to 2 eV in our tests of three dioxides.", "r²SCAN can choose the wrong magnetic order, or give one to a crystal that really has none."], "structure": {"cell": {"a": 5.759, "b": 7.973, "c": 5.596}, "sites": [["Sc", "4a", 0, 0, 0], ["Am", "4c", 0.0471, 0.25, 0.4968], ["O", "4c", 0.4609, 0.25, 0.5996], ["O", "8d", 0.1843, 0.5473, 0.6832]], "relaxed_in": "r²SCAN", "starting_structure": "a guess, made by putting other elements into another crystal's structure, with its cell estimated from like compounds, by learned potentials and a fit to DFT's volumes"}, "values": {"band_gap_eV": 2.87, "gap_type": "direct", "valence_top_at": "Γ", "conduction_bottom_at": "Γ", "least_direct_gap_eV": 2.87, "band_gap_with_spin_orbit_eV": null}, "ground_state": {"method": "r²SCAN", "program": "our DFT code", "energy_above_hull_meV_per_atom": 10, "band_gap_eV": 0.36, "band_gap_with_spin_orbit_eV": 0.27, "magnetic_order": "ferromagnetic"}, "notes_on_the_results": {"notes": ["Both edges belong to the majority spin.", "The conduction bands are as low at a point near k = (0.33, 0, 0), to within 0.01 eV.", "HSE06 with spin–orbit coupling isn't set up here for magnets. The change that the coupling makes in r²SCAN would leave a gap of 2.78 eV, but what it does to this partly filled shell there needn't hold in HSE06."]}, "run_times": {"this_property": ["Our DFT code, HSE06 single point with band energies, 2 runs (20 atoms, 36 k-points, bands at 6 k-points, spin-polarised): 8.4 to 8.7 min each on 16 vCPUs (Intel Xeon).", "Our DFT code, PBEsol+U single point, 2 runs (20 atoms, 12 k-points, spin-polarised): 23 to 27 s each on 4 vCPUs (Intel Xeon).", "Our DFT code, PBEsol+U search for the lowest filling of the orbitals (20 atoms, 12 k-points, spin-polarised, light settings): 2.1 min on 4 vCPUs (Intel Xeon).", "Together these used 4.8 vCPU-hours."]}}